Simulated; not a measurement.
{"property": "adsorption energy", "adsorbate": "Ru(EtCp)2", "adsorbate_name": "bis(ethylcyclopentadienyl)ruthenium", "adsorbate_formula": "C14H18Ru", "surface": "Ru(0001), with a full layer of H in fcc hollows", "series": ["Adsorption of compounds of Ru on Ru(0001), with a full layer of H in fcc hollows, changing the ligands", "Adsorption of Ru(EtCp)2 on Ru(0001), changing how the surface is ended"], "definition": "The energy of the slab with one adsorbate, less those of the relaxed clean slab and the free adsorbate, so that a negative one means binding. It has no zero-point, thermal or spin–orbit term.", "method": "Plane-wave PAW DFT, with a dipole correction and Gaussian smearing of 0.2 eV, extrapolated to none. r²SCAN+rVV10 relaxed the slabs at a cutoff of 570 eV with a shifted 2×2 mesh, and their energies are single points with a shifted 3×3 mesh. rev-vdW-DF2 and vdW-DF2 each relaxed the lowest structure and its references again, with no search of its own (so a looser form may be lower in it) and with the slab scaled to its own lattice, at 510 eV (570 for vdW-DF2). The free adsorbate is in a box, at Γ with 0.01 eV of smearing, relaxed from a conformer that the learned potential OrbMol chose. The DFT code's cutoffs are the middle of a smooth edge, and its single points have its search for lower electronic states. The slab's runs have no spin, and that with the adsorbate was tested for a magnetic state.", "slab": "The slab was cut from the bulk crystal, with 4 atomic layers. The lowest 2 are held at the bulk's places. Its cell has 64 Ru and 16 H, and one adsorbate on one side, which is 0.99 per nm².", "search": "The learned potential PET-MAD with D3 and another learned potential proposed poses from 240 starts and 48 further moves. DFT took a few steps in 14 trials, and went on to relax 4. The search was for the whole molecule, and didn't look for its reactions, whose products may lie much lower. A further search with PET-MAD, from 80 more starts, let the molecule's ligands slip on its metal, and DFT's trials include its best whole poses. Starts were put in contact, so a barrier may lie between the gas and a structure here.", "known_errors": "This sort of face wasn't checked against measurements. On others r²SCAN+rVV10 mostly bound small adsorbates too strongly, with mean errors of 23% for atoms, radicals and CO on bare metals, 31% for other molecules there and 41% on bare conducting compounds. Against the RPA on its own structures, on Cu, Ru, Mo and TiN, r²SCAN+rVV10 bound molecules more strongly by 0.42 eV on average (44%, in 38 cases), and atoms and radicals by 0.45 eV (12%, in 17). rev-vdW-DF2 did so by 21% and 13%. In 70 random cases, two searches that were at least as thorough as this one differed by over 0.05 eV in five (by up to 1.2 eV, or about 50%), and in a sixth only one of them found a minimum with the molecule whole. So a lower structure is missed in a few per cent or more. In 25 cases, 1.3 to 2 times the area moved the energy by 0.02 eV on average (1%), and 0.19 at most. On ten metallic faces two more held layers moved CO's and O's energies by 0.06 eV on average (2%), and by 0.13 at most.", "adsorption_energy_eV": {"r²SCAN+rVV10": -0.96, "rev-vdW-DF2": -0.84, "vdW-DF2": -0.86}, "agreement": "The 3 functionals agree on the sign. They span 0.12 eV, or 12% of r²SCAN+rVV10's value.", "log10_of_the_desorption_rate_per_s": {"about": "Only an estimate, which takes the binding energy for the barrier. Its prefactor of 1e16 per second is assumed, and could be off by two or three powers of ten. Each 0.1 eV of error in the energy is about another, and r²SCAN+rVV10 mostly binds too strongly, so the true rate is probably higher, and may lie outside the range. A reaction may come first.", "150 °C": {"r²SCAN+rVV10": 5, "range_over_the_functionals": [5, 6]}, "300 °C": {"r²SCAN+rVV10": 8, "range_over_the_functionals": [8, 9]}}, "in_r²SCAN+rVV10": {"geometry": {"about": "A bond here is a distance within 0.4 Å of the sum of two covalent radii, or 0.3 Å with H.", "binding": "No atom of it is within bonding distance of the surface, and it has no ordinary hydrogen bond.", "pair_that_comes_nearest_to_a_bond_ang": {"adsorbate H to surface Ru": 2.9}, "height_of_its_lowest_C_over_the_outermost_Ru_ang": 3.93, "largest_move_in_the_slab_but_for_H_ang": {"Ru": 0.0}, "shortest_distance_to_its_periodic_images_ang": 2.9}, "parts_of_the_energy_eV": {"straining_the_slab": 0.0, "straining_the_adsorbate": 0.01, "between_its_periodic_images_without_the_slab": -0.06, "joining_the_two_in_those_shapes": -0.91}, "rVV10's_term_within_the_whole_eV": -0.76, "bader_charges_e": {"net_on_the_adsorbate's_atoms": 0.06}, "dipole_of_the_free_adsorbate_debye": 0.55, "work_function_clean_and_covered_eV": [5.08, 4.5], "d_band_centre_of_the_clean_site_from_the_fermi_level_eV": {"Ru": -1.82}, "other_relaxed_structures": [{"binding": "No atom of it is within bonding distance of the surface, and it has no ordinary hydrogen bond.", "energy_from_the_same_zero_eV": -0.92}], "structure": {"about": "In Å, from the slab's nearest atom, with z along the outward normal.", "cell_ang": [[10.788, 0.0, 0.0], [-5.394, 9.343, 0.0], [0.0, 0.0, 31.0]], "adsorbate": ["Ru 0.91 0.98 4.10", "C 2.81 0.52 5.05", "C 2.89 0.14 3.67", "C 3.21 -1.21 3.13", "C 4.72 -1.43 2.99", "C 2.70 1.34 2.90", "C 2.51 2.43 3.80", "C 2.58 1.92 5.13", "H 2.91 -0.16 5.89", "H 2.79 -1.98 3.79", "H 2.73 -1.34 2.16", "H 5.16 -0.68 2.33", "H 4.94 -2.41 2.58", "H 5.22 -1.34 3.96", "H 2.71 1.40 1.83", "H 2.35 3.46 3.51", "H 2.48 2.50 6.04", "C -0.92 0.78 2.92", "C -0.70 -0.44 3.65", "C -0.58 -1.80 3.07", "C -1.94 -2.48 2.92", "C -0.73 -0.10 5.04", "C -0.97 1.31 5.16", "C -1.08 1.85 3.85", "H -0.95 0.86 1.84", "H -0.09 -1.74 2.09", "H 0.07 -2.42 3.70", "H -2.61 -1.88 2.29", "H -2.42 -2.61 3.89", "H -1.84 -3.47 2.45", "H -0.60 -0.79 5.86", "H -1.04 1.86 6.09", "H -1.26 2.88 3.60"], "nearest_atoms_of_the_slab": ["H 0.00 0.00 0.00", "H 2.69 0.00 0.00", "H -1.36 2.35 0.01", "H 5.38 0.01 0.01", "H 4.04 2.35 0.01", "H 1.33 2.34 0.01", "H -1.36 -2.33 0.00", "H 1.34 -2.33 0.01", "H -2.71 0.00 0.02", "H 4.03 -2.33 0.01", "H -4.05 -2.33 0.01", "H -2.71 -4.67 0.02", "Ru -1.36 0.79 -1.03", "Ru -0.01 -1.55 -1.02", "Ru 2.69 -1.55 -1.02", "Ru 4.04 0.79 -1.03", "Ru 1.34 0.79 -1.03", "H -0.01 -4.66 0.02", "Ru -2.71 -1.55 -1.02", "Ru 2.68 3.12 -1.02", "H 5.38 -4.67 0.02", "Ru 5.38 -1.55 -1.02", "Ru -1.36 -3.89 -1.02", "Ru -0.01 3.12 -1.02", "H -4.05 2.34 0.02"]}}, "as_the_other_functionals_relaxed_it": {"rev-vdW-DF2": {"lattice_longer_by_percent": 0.5, "distance_from_its_H_to_Ru_ang": 2.89}, "vdW-DF2": {"lattice_longer_by_percent": 3.6, "distance_from_its_H_to_Ru_ang": 2.98}}, "orbital_levels_from_the_vacuum_eV": {"about": "An empty level within 1.2 eV of the vacuum is left out.", "r²SCAN+rVV10": {"free_adsorbate": {"highest_filled": -4.68}}}, "runs_below": "They are those on the slab with its adsorbate, and any that ran out of memory. The references' had like inputs, and are left out with their warnings. The first steps were stopped after six on purpose, which the DFT code can call a failure.", "run_times": ["run in the DFT code that needed more memory: 72 s on 8 vCPUs (AMD EPYC).", "relaxations with a learned potential, and not DFT (113 atoms): 23 s on one shared H100.", "search for poses with the learned potential PET-MAD-S 1.6.0 and D3, 2 runs (113 atoms): 1,808 to 2,176 s each on 16 vCPUs (AMD EPYC).", "r²SCAN+rVV10 first steps from several poses in the DFT code, 4 runs (113 atoms): 797 to 1,437 s each on 8 vCPUs (AMD EPYC).", "r²SCAN+rVV10 relaxation, 6 runs (113 atoms): 125 to 1,042 s each on 8 vCPUs (AMD EPYC, Intel Xeon).", "r²SCAN+rVV10 single point (113 atoms): 1,815 s on 16 vCPUs (AMD EPYC).", "r²SCAN+rVV10 single point, 3 runs (113 atoms): 602 to 610 s each on 8 vCPUs (AMD EPYC).", "rev-vdW-DF2 relaxation (113 atoms): 452 s on 8 vCPUs (AMD EPYC).", "rev-vdW-DF2 single point (113 atoms): 71 s on 16 vCPUs (AMD EPYC).", "vdW-DF2 relaxation (113 atoms): 540 s on 8 vCPUs (AMD EPYC).", "vdW-DF2 single point (113 atoms): 117 s on 16 vCPUs (AMD EPYC)."]}